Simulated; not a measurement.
{"material": "amorphous SiO₂/largely crystalline HfO₂ with an oxide layer of 50% Sc and 50% W", "family": "dipole layers between amorphous silica and largely crystalline hafnia", "design": {"dopant": "W", "codopant": "Sc", "share": 50}, "added_cations_1e14_per_cm2": {"Sc": 3.63, "W": 3.63}, "method": "Learned potentials made this structure. NEP89 quenched the two films, and PET-MAD relaxed them, and then, with every mass set to 25 u, melted the middle of the stack at 5000 K, held it at 3200 K for 4.5 ps, cooled it to 1400 K in 9 ps and then to 100 K, and relaxed it. r²SCAN at 500 eV (PAW, Γ point, dipole correction) then relaxed it for up to 12 steps, towards 0.12 eV/Å. Atoms tagged 0 stayed where the potentials put them, and those tagged 2 moved as one body. The undoped stacks' and crystalline oxides' values were calculated beforehand in the DFT code, with the same PAW files. A threshold shift is the vacuum step of a blank, which is the same stack with a layer of HfO₂, less this stack's.", "check_against_measurements": "This method missed its check: for six elements, differences between mean shifts were 0.32 V off, where 0.25 was allowed and predicting no change gives 0.44. That supports a large change's direction, and not its size. The other quantities are unchecked. Measured with Sc alone, in other stacks: −0.05 V for a whole film of its oxide, with fixed charge taken out (Adachi et al., ECS Transactions 11(4), 157, 2007). No measured shift was compared for W.", "limits": "There is no silicon channel, gate metal or fixed charge, and the layer was put at the interface by hand. The potentials have no explicit long-range electrostatics. PET-MAD's energies favour large dipoles more than r²SCAN's do, so it probably exaggerates differences between layers. The slab's free faces can set its gap. The melt's height is fixed by an assumed volume for each oxide, which the added thickness mostly repeats.", "note": "This is one small glass. Its step scatters from glass to glass by 0.6 to 1.2 V, depending on the layer, so only the mean of many is a prediction. A state's shares are as the DFT code divides it among the atoms, and another division would give other shares.", "zero_of_the_shifts": "The blank only adds HfO₂ to HfO₂, which should shift nothing, yet its vacuum step lies 0.26 ± 0.05 V from that of the stack with no layer, for an unknown cause. So the zero of these shifts is unsure by about that much, and those from the blank were mostly more negative than the measured ones. This layer's mean shift is negative from the blank and positive from the stack with no layer, so the calculation doesn't show which way it moves a threshold.", "threshold_shift_of_all_cells_V": {"mean": -0.121, "standard_error": 0.074, "cells": 128, "mean_from_the_stack_with_no_layer": 0.144}, "r2SCAN": {"vacuum_step_hafnia_less_silica_eV": -1.435, "slab_gap_eV": 3.16, "highest_filled_state_shares": {"O": 0.94, "Si": 0.04, "Hf": 0.0, "W": 0.0, "Sc": 0.02}, "lowest_empty_state_shares": {"O": 0.37, "Si": 0.01, "Hf": 0.02, "W": 0.51, "Sc": 0.09}, "threshold_shift_V": 0.168, "largest_force_left_eV_per_angstrom": 0.088, "dopants": {"Sc": {"effective_coordination_number": 5.49, "oxygen_bond_angstrom": 2.091, "share_of_its_oxygens_on_Si": 0.41, "share_of_its_oxygens_on_Hf": 0.32}, "W": {"effective_coordination_number": 4.54, "oxygen_bond_angstrom": 1.832, "share_of_its_oxygens_on_Si": 0.26, "share_of_its_oxygens_on_Hf": 0.42}}, "Si_O_Si_bridges": 42, "oxygens_on_one_Si": 12, "O_O_bonds": 0}, "structure_from_the_learned_potentials": {"cell_angstrom": [10.5, 10.5, 30.0], "elements": "O O Si O O O O O O Si Si O Si Si Si O O O Si O O O Si O O O Si Si O O Si O O O Si O Si O O Si O O O O O Si O Si O Si Si O O Si Si Si O O O O O Si O O O O Si Si O O O O Hf O O Hf Hf O O Hf O O O Hf O O O O O O O O O Hf O O O Hf Hf O O Hf O Hf O O Hf O Hf O Hf O O O Hf O Hf Hf O O O O O Hf Hf O Hf Hf Hf Hf O O O O O O Hf O O O O Hf O O W Sc O O W O Sc O O O W W O O O O O O O O O O Sc O O Sc", "tags": "01111011100000101111101111100001011011100010001001100011011011101101010121122121111122211211222211222111122221212111122222112112111111221122222211111111111111111111111111", "positions_angstrom": [[4.499, 5.243, 8.21], [1.86, 2.574, 10.05], [7.157, 4.372, 15.571], [7.484, 7.576, 12.959], [4.201, 10.414, 14.058], [5.368, 9.921, 8.04], [9.731, 6.728, 17.462], [0.257, 2.468, 12.122], [0.272, 8.433, 11.934], [0.792, 3.009, 8.861], [7.914, 2.068, 6.586], [8.447, 5.785, 8.719], [2.76, 0.124, 5.846], [0.438, 2.083, 6.076], [7.567, 5.801, 10.138], [2.792, 8.955, 5.432], [1.906, 6.206, 12.163], [7.392, 7.397, 10.295], [0.704, 7.077, 12.76], [7.994, 5.054, 11.482], [10.238, 0.393, 10.816], [0.823, 3.657, 5.691], [4.112, 8.617, 10.987], [6.109, 1.052, 10.039], [8.253, 9.476, 11.364], [8.173, 2.025, 11.4], [1.844, 2.407, 11.699], [3.788, 9.513, 8.233], [1.086, 4.467, 8.142], [6.609, 2.054, 5.581], [2.963, 7.455, 6.263], [4.163, 7.184, 10.241], [4.731, 3.863, 5.956], [7.576, 5.391, 14.269], [4.496, 5.676, 9.744], [4.02, 1.155, 5.427], [3.097, 5.065, 12.062], [9.603, 10.288, 13.361], [5.612, 8.845, 11.554], [8.201, 5.135, 7.262], [9.337, 1.757, 5.833], [6.716, 5.608, 6.693], [0.277, 9.606, 19.167], [8.079, 3.522, 7.29], [2.84, 0.066, 7.465], [6.01, 0.874, 8.456], [6.001, 5.239, 10.166], [5.057, 2.26, 6.114], [9.622, 5.495, 6.492], [9.703, 1.957, 10.983], [6.623, 1.55, 11.498], [3.342, 8.028, 7.74], [1.396, 0.926, 5.386], [5.08, 5.308, 6.681], [2.825, 10.219, 13.172], [8.505, 6.611, 13.751], [7.493, 1.018, 7.777], [2.588, 1.041, 12.222], [4.495, 5.424, 12.763], [1.676, 6.366, 6.28], [3.366, 4.815, 10.472], [7.137, 8.344, 11.561], [9.871, 2.871, 9.649], [4.261, 6.503, 5.882], [3.585, 9.627, 9.835], [9.824, 6.232, 12.898], [0.707, 5.04, 6.629], [9.768, 9.721, 11.828], [0.707, 1.94, 7.658], [2.514, 3.623, 12.522], [5.08, 1.998, 7.726], [5.697, 2.819, 11.99], [9.048, 4.713, 23.075], [1.994, 7.165, 20.362], [8.929, 9.503, 20.983], [3.797, 2.126, 24.181], [7.297, 2.127, 24.183], [6.411, 0.583, 12.737], [5.546, 6.075, 24.556], [2.072, 0.165, 19.361], [2.018, 4.297, 21.003], [10.317, 4.101, 18.643], [7.704, 9.377, 18.618], [8.873, 5.492, 18.98], [0.293, 8.849, 22.799], [9.05, 3.27, 24.605], [3.796, 8.848, 22.796], [5.719, 9.371, 20.644], [7.029, 1.33, 19.451], [3.801, 6.127, 22.597], [7.218, 4.314, 19.133], [1.082, 1.586, 15.656], [7.291, 8.847, 22.798], [9.041, 9.961, 23.083], [7.295, 6.128, 22.597], [9.042, 0.827, 24.555], [4.002, 1.182, 19.939], [0.384, 8.226, 20.708], [5.544, 9.965, 23.086], [7.301, 3.598, 22.789], [2.046, 3.268, 24.599], [3.648, 3.106, 20.505], [9.018, 4.462, 20.921], [5.561, 5.507, 18.467], [7.338, 6.889, 18.418], [0.297, 6.129, 22.596], [5.549, 4.715, 23.074], [5.546, 0.83, 24.562], [0.294, 7.372, 24.186], [9.22, 7.05, 20.229], [3.795, 7.373, 24.185], [5.544, 3.458, 21.154], [9.041, 8.516, 24.61], [5.724, 6.716, 20.402], [9.007, 0.351, 19.35], [1.662, 1.975, 20.02], [7.335, 8.078, 20.267], [0.295, 2.125, 24.179], [2.045, 6.073, 24.552], [3.799, 3.597, 22.787], [2.045, 0.826, 24.552], [0.293, 0.878, 22.596], [0.572, 4.88, 15.823], [7.405, 2.982, 20.639], [7.292, 7.372, 24.187], [9.129, 7.185, 15.165], [0.293, 3.323, 20.477], [2.045, 9.96, 23.08], [5.413, 0.198, 19.002], [3.92, 7.696, 20.397], [4.144, 6.968, 18.438], [9.251, 1.926, 20.626], [1.922, 9.672, 21.074], [9.254, 1.599, 15.296], [3.803, 0.878, 22.598], [2.045, 8.516, 24.608], [10.266, 2.915, 16.739], [2.436, 0.029, 17.249], [7.292, 0.878, 22.599], [0.297, 3.598, 22.785], [5.542, 8.519, 24.614], [2.049, 4.712, 23.074], [9.045, 6.075, 24.554], [5.548, 3.272, 24.6], [0.414, 6.608, 15.953], [5.336, 1.791, 13.924], [3.097, 8.903, 12.236], [8.509, 3.973, 16.398], [2.969, 1.776, 16.595], [9.887, 1.467, 17.987], [3.35, 8.415, 17.271], [1.724, 7.242, 16.94], [3.61, 9.291, 19.169], [2.005, 3.031, 17.391], [5.451, 9.514, 15.43], [10.381, 0.249, 14.97], [3.599, 2.328, 15.037], [6.922, 8.505, 15.435], [6.4, 3.376, 14.548], [4.507, 1.603, 17.51], [1.549, 10.078, 14.17], [9.874, 9.532, 16.158], [4.218, 4.18, 19.009], [6.104, 0.684, 15.472], [5.227, 9.534, 17.269], [6.135, 5.108, 16.594], [6.31, 4.592, 12.587], [4.045, 8.308, 15.431], [1.085, 7.321, 14.352], [8.249, 8.14, 16.951]]}, "structure_after_r2SCAN": {"cell_angstrom": [10.5, 10.5, 30.0], "elements": "O O Si O O O O O O Si Si O Si Si Si O O O Si O O O Si O O O Si Si O O Si O O O Si O Si O O Si O O O O O Si O Si O Si Si O O Si Si Si O O O O O Si O O O O Si Si O O O O Hf O O Hf Hf O O Hf O O O Hf O O O O O O O O O Hf O O O Hf Hf O O Hf O Hf O O Hf O Hf O Hf O O O Hf O Hf Hf O O O O O Hf Hf O Hf Hf Hf Hf O O O O O O Hf O O O O Hf O O W Sc O O W O Sc O O O W W O O O O O O O O O O Sc O O Sc", "tags": "01111011100000101111101111100001011011100010001001100011011011101101010121122121111122211211222211222111122221212111122222112112111111221122222211111111111111111111111111", "positions_angstrom": [[4.499, 5.243, 8.21], [1.874, 2.625, 10.033], [7.136, 4.648, 15.49], [7.545, 7.786, 12.851], [4.204, 10.645, 14.033], [5.368, 9.921, 8.04], [9.713, 7.057, 17.342], [0.276, 2.481, 12.122], [0.302, 8.539, 11.8], [0.792, 3.009, 8.861], [7.914, 2.068, 6.586], [8.447, 5.785, 8.719], [2.76, 0.124, 5.846], [0.438, 2.083, 6.076], [7.567, 5.856, 10.114], [2.792, 8.955, 5.432], [1.923, 6.326, 12.094], [7.342, 7.45, 10.216], [0.732, 7.214, 12.674], [8.023, 5.168, 11.475], [10.285, 0.485, 10.698], [0.823, 3.657, 5.691], [4.132, 8.686, 10.975], [6.107, 1.08, 10.037], [8.297, 9.567, 11.154], [8.196, 2.078, 11.367], [1.861, 2.495, 11.671], [3.788, 9.513, 8.233], [1.086, 4.467, 8.142], [6.609, 2.054, 5.581], [2.963, 7.455, 6.263], [4.222, 7.237, 10.252], [4.731, 3.863, 5.956], [7.566, 5.645, 14.198], [4.512, 5.722, 9.733], [4.02, 1.155, 5.427], [3.093, 5.162, 12.036], [9.595, 10.396, 13.218], [5.643, 8.988, 11.465], [8.201, 5.135, 7.262], [9.337, 1.757, 5.833], [6.716, 5.608, 6.693], [0.219, 9.983, 19.003], [8.079, 3.522, 7.29], [2.84, 0.066, 7.465], [6.01, 0.874, 8.456], [6.012, 5.269, 10.168], [5.057, 2.26, 6.114], [9.622, 5.495, 6.492], [9.723, 2.02, 10.956], [6.647, 1.616, 11.472], [3.342, 8.028, 7.74], [1.396, 0.926, 5.386], [5.08, 5.308, 6.681], [2.866, 10.373, 13.12], [8.533, 6.822, 13.669], [7.493, 1.018, 7.777], [2.676, 1.159, 12.13], [4.487, 5.51, 12.742], [1.676, 6.366, 6.28], [3.367, 4.883, 10.455], [7.16, 8.472, 11.432], [9.877, 2.956, 9.647], [4.261, 6.503, 5.882], [3.542, 9.652, 9.823], [9.853, 6.373, 12.85], [0.707, 5.04, 6.629], [9.79, 9.814, 11.689], [0.707, 1.94, 7.658], [2.463, 3.742, 12.492], [5.08, 1.998, 7.726], [5.752, 2.911, 11.954], [8.988, 5.118, 22.915], [1.952, 7.594, 20.241], [8.877, 9.903, 20.834], [3.737, 2.532, 24.02], [7.237, 2.532, 24.022], [6.45, 0.674, 12.733], [5.486, 6.481, 24.395], [2.01, 0.556, 19.196], [1.961, 4.691, 20.847], [10.278, 4.447, 18.498], [7.679, 9.739, 18.466], [8.837, 5.842, 18.839], [0.233, 9.255, 22.639], [8.99, 3.676, 24.444], [3.736, 9.254, 22.636], [5.666, 9.742, 20.498], [6.96, 1.698, 19.316], [3.741, 6.532, 22.436], [7.163, 4.683, 18.991], [1.072, 1.874, 15.488], [7.231, 9.253, 22.637], [8.981, 10.367, 22.922], [7.235, 6.534, 22.436], [8.982, 1.232, 24.394], [3.952, 1.586, 19.761], [0.328, 8.629, 20.556], [5.484, 10.37, 22.925], [7.241, 4.004, 22.628], [1.986, 3.674, 24.438], [3.587, 3.497, 20.342], [8.967, 4.852, 20.769], [5.518, 5.875, 18.319], [7.301, 7.244, 18.268], [0.237, 6.535, 22.435], [5.489, 5.12, 22.913], [5.485, 1.236, 24.401], [0.234, 7.777, 24.025], [9.177, 7.443, 20.071], [3.735, 7.778, 24.025], [5.482, 3.865, 21.0], [8.981, 8.922, 24.449], [5.702, 7.086, 20.27], [8.942, 0.731, 19.196], [1.608, 2.364, 19.869], [7.293, 8.449, 20.107], [0.235, 2.531, 24.018], [1.984, 6.478, 24.391], [3.739, 4.003, 22.626], [1.985, 1.232, 24.392], [0.233, 1.284, 22.435], [0.582, 5.164, 15.729], [7.338, 3.358, 20.485], [7.231, 7.778, 24.026], [9.159, 7.474, 15.043], [0.241, 3.697, 20.337], [1.984, 10.366, 22.92], [5.345, 0.565, 18.846], [3.893, 8.08, 20.271], [4.096, 7.335, 18.344], [9.187, 2.312, 20.46], [1.838, 10.108, 20.92], [9.258, 1.91, 15.058], [3.743, 1.284, 22.437], [1.985, 8.921, 24.447], [10.263, 3.229, 16.566], [2.394, 0.342, 17.099], [7.232, 1.284, 22.438], [0.237, 4.004, 22.624], [5.482, 8.925, 24.454], [1.989, 5.118, 22.913], [8.985, 6.48, 24.393], [5.488, 3.678, 24.44], [0.414, 6.895, 15.847], [5.389, 1.972, 13.879], [3.162, 9.011, 12.256], [8.485, 4.26, 16.312], [2.941, 2.076, 16.4], [9.856, 1.816, 17.825], [3.287, 8.766, 17.168], [1.695, 7.561, 16.846], [3.55, 9.678, 19.054], [2.007, 3.327, 17.24], [5.463, 9.715, 15.354], [10.361, 0.535, 14.782], [3.607, 2.626, 14.859], [6.894, 8.656, 15.361], [6.414, 3.6, 14.49], [4.482, 1.882, 17.314], [1.55, 10.309, 14.067], [9.854, 9.869, 16.02], [4.171, 4.547, 18.846], [6.185, 0.86, 15.396], [5.201, 9.797, 17.173], [6.097, 5.41, 16.469], [6.326, 4.718, 12.545], [4.032, 8.538, 15.351], [1.124, 7.545, 14.241], [8.266, 8.473, 16.835]]}, "run_times": ["melt and quench of 2 cells with the learned potential PET-MAD, 64 runs (170 atoms): 4,254 to 5,451 s each on 4 vCPUs (AMD EPYC).", "r²SCAN relaxation, 128 runs (170 atoms): 150 to 1,060 s each on 16 vCPUs (AMD EPYC, Intel Xeon).", "HSE06 single point, 4 runs (170 atoms): 448 to 1,343 s each on 16 vCPUs (AMD EPYC, Intel Xeon)."]}